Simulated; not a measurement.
{"formula": "NaUICl4", "space_group": "C2/m", "property": "Bader charges", "method": {"name": "r²SCAN+U (U = 1 eV on uranium), with Bader's analysis of the density", "program": "our DFT code", "known_error": "In our tests on over 100 crystals, our DFT code's and VASP's mean charges of an element differed by 0.01 e in the median, and by about 0.3 e at most, in perchlorates, where our DFT code's match a calculation with all the electrons."}, "notes": ["Sites are numbered by element in the order of the structure's list, and are given only where an element's atoms differ by 0.05 e or more.", "A Bader charge is not an oxidation state: in a salt it's usually smaller, and in an alloy it also counts how the atoms share the space.", "Our own script averages the atoms' charges, and gives any maximum of the density on a bond between two like atoms of a non-metal or metalloid to those atoms.", "The values leave out spin–orbit coupling.", "The remaining notes are on the crystal's structure and ground state.", "The ground state's moments on uranium are the spins alone, without the orbital moments that spin–orbit coupling brings. The real moments on uranium, and their order, may be quite different, or they may vanish.", "In our tests on UO₂, CeO₂ and CeF₃, the gap in r²SCAN+U was about 1 to 3 eV too narrow (against the measured gaps in Chen and Kaltsoyannis, J. Phys. Chem. C 126, 11426, 2022; Lukens et al., Chemical Science, 2023; and Itoh et al., Journal of Luminescence, 2009).", "With spin–orbit coupling a gap in r²SCAN+U is usually too narrow, so it needn't be nearer the real one than the gap without.", "r²SCAN+U can choose the wrong magnetic order, or give one to a crystal that really has none."], "caution": "The crystal's structure or ground state is in some doubt; see the notes after the results.", "structure": {"cell": {"a": 12.271, "b": 8.935, "c": 10.554, "beta": 112.84}, "sites": [["Na", "4i", 0.113, 0, 0.3914], ["U", "4i", 0.3626, 0, 0.779], ["I", "4i", 0.3593, 0, 0.0722], ["Cl", "4i", 0.128, 0, 0.6639], ["Cl", "4i", 0.3606, 0, 0.5343], ["Cl", "8j", 0.1272, 0.2117, 0.2111]], "relaxed_in": "r²SCAN+U (U = 1 eV on uranium)", "starting_structure": "a calculated one from the Alexandria database"}, "values": {"mean_charges_e": {"Na": 0.9, "U": 2.34, "I": -0.53, "Cl": -0.68}, "charges_of_unlike_sites_e": {"Cl1": -0.73, "Cl2": -0.66, "Cl3": -0.66}, "mean_basin_volumes_Å3": {"Na": 10.1, "U": 20.0, "I": 52.4, "Cl": 36.5}}, "ground_state": {"method": "r²SCAN+U", "program": "our DFT code", "energy_above_hull_meV_per_atom": 41, "magnetic_order": "ferromagnetic", "kind_of_order_is_decided_in_this_method": false}, "notes_on_the_results": {"notes": ["The basins leave out 14% of the cell, where the density is under 0.001 electrons per bohr³.", "The remaining notes are on the crystal's structure and ground state.", "The magnetic order is undecided, since the lowest states are too close to rank with confidence."]}, "run_times": {"this_property": ["Our DFT code, r²SCAN+U single point with Bader charges (14 atoms, 96 k-points, spin-polarised): 82 s on 16 vCPUs (Intel Xeon)."]}}